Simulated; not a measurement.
{"material": "ScRh₃ on Si(110)", "family": "metallic compounds on silicon and germanium", "design": {"semiconductor": "Si", "face": "(110)", "contact": "ScRh3"}, "name": "ScRh₃ on Si(110)", "semiconductor": "Si", "semiconductor_face": "(110)", "contact": "ScRh3", "contact_structure": "relaxed from COD 2310176", "contact_space_group": "Pm-3m", "spin": "none, so any magnetic order is left out", "terminating_element": null, "segregated_element": null, "method": "Periodic cells of alternating semiconductor and contact, each with two interfaces and its own orientation of the contact, which takes the strain. The learned potential PET-MAD chose each cell's endings and arrangement. Our DFT code then relaxed all but the semiconductor's middle in r²SCAN (PAW, 480 eV). A barrier joins r²SCAN's Fermi level to the bulk's HSE06 band edges through the electrostatic potential in that middle, with spin–orbit coupling in the valence edge. It and the interface energy are means of the cell's two interfaces. The interface energy is against the bulk semiconductor and the strained contact, whose strain energy is the learned potential's, at the chemical potentials given, which are in the middle of any range that is left free, and against the pure element for any added atoms. That with no reservoir has each cell at the potentials that favour it least, of those that the two crystals allow. A relaxation has settled once its forces are under 0.12 eV/Å and the next step promises under 0.03 eV, or once they are under 0.35 eV/Å and two steps have gained under 0.03 eV.", "check_against_measurements": {"summary": "This method failed its comparison with measurements on such contacts. Against published barriers of 12 compound contacts on Si and Ge, half of them sputtered nitrides and most with one reading, it was 0.30 eV off (root mean square). The difference between two contacts was 0.36 eV off, which is worse than the 0.26 eV of predicting none, and had the right sign in only 7 of 18 pairs that differ by 0.2 eV or more. Three of the nitrides, including the worst miss, had an amorphous layer at the interface, which the calculation lacks, but it fails without them too. SiGe and interface energies are unchecked. So these values are this method's, and aren't known to be a real contact's.", "properties": {}}, "notes": ["every interface is clean and at 0 K; the search lets the outer 3 to 4 Å of each crystal mix, which for a reactive metal can take up most or all of the contact, as that may be only 11 Å thick", "the search is short and can miss the lowest arrangement, and the barriers have no image lowering or band bending", "the k-mesh is shifted to leave out the zone's centre, so states at a band's very edge aren't sampled; a negative barrier means that the Fermi level lies in the band, and its size is rough", "VASP supplied the band edges' small steps from the k-mesh to the true extrema, and the spin–orbit shift"], "caution": "Some of these results are doubtful; see the notes after them.", "electron_barrier_eV": 0.61, "hole_barrier_eV": 0.51, "hse06_band_gap_eV": 1.12, "interface_energy_J_per_m2": -1.76, "interface_energy_with_no_reservoir_J_per_m2": -1.33, "values_are": "means over the cells", "cells_without_a_result": 0, "barrier_standard_error_eV": 0.1, "barrier_standard_error_is": "from the 0.14 eV by which such a contact's cells usually scatter", "chemical_potentials_against_the_elements_eV": {"Si": 0.0, "Sc": -1.31, "Rh": -0.44}, "cells": [{"contact_face": "(110)", "contact_strains_percent": [-1.3, -1.3], "area_angstrom2": 41.8, "formula": "Rh32Sc9Si53", "electron_barrier_eV": 0.64, "hole_barrier_eV": 0.48, "interface_energy_J_per_m2": -1.75, "rough_electron_barriers_at_the_semiconductors_upper_and_lower_faces_from_the_field_in_its_middle_eV": [0.73, 0.55], "k_mesh": [4, 4, 1], "largest_force_eV_per_angstrom": 0.11, "relaxation_settled": true, "thickest_mixed_layer_angstrom": 2.5, "contact_atoms": 41, "contact_atoms_over_3.6_angstrom_from_the_semiconductors": 16, "structure_from_the_learned_potential": {"lattice_angstrom": [[3.846, 5.44, 0.0], [-3.846, 5.44, 0.0], [0.903, -2.468, 38.219]], "species": ["Rh", "Rh", "Rh", "Rh", "Sc", "Sc", "Rh", "Rh", "Si", "Si", "Si", "Si", "Rh", "Si", "Rh", "Rh", "Sc", "Rh", "Si", "Si", "Si", "Si", "Si", "Si", "Si", "Si", "Si", "Si", "Si", "Si", "Si", "Si", "Si", "Si", "Si", "Si", "Si", "Si", "Si", "Si", "Si", "Si", "Si", "Si", "Si", "Si", "Si", "Si", "Si", "Si", "Si", "Si", "Si", "Si", "Si", "Si", "Si", "Si", "Si", "Si", "Si", "Si", "Rh", "Rh", "Rh", "Rh", "Si", "Si", "Si", "Si", "Rh", "Rh", "Rh", "Rh", "Sc", "Rh", "Rh", "Sc", "Rh", "Rh", "Rh", "Rh", "Sc", "Sc", "Rh", "Rh", "Rh", "Rh", "Rh", "Rh", "Sc", "Sc", "Rh", "Rh"], "cartesian_positions_angstrom": [[-1.491, 7.583, -16.006], [2.316, 4.876, -15.968], [-1.476, 4.898, -15.94], [-1.518, 2.124, -15.934], [0.462, 8.926, -14.812], [0.377, 3.55, -14.786], [0.399, 0.792, -14.453], [0.452, 6.31, -14.024], [-1.612, 7.466, -13.632], [2.351, 4.944, -13.521], [-1.574, 5.028, -13.46], [-1.318, 1.943, -13.351], [0.259, 10.278, -12.011], [0.402, 8.006, -11.861], [-1.221, 3.497, -11.596], [-1.121, 6.32, -11.466], [1.432, 3.346, -11.432], [1.735, 6.115, -11.178], [-0.05, 5.046, -9.858], [3.558, 5.142, -9.775], [-0.89, 2.101, -9.747], [-2.383, 6.728, -9.518], [-0.068, 9.403, -7.76], [0.032, 4.189, -7.644], [1.846, 2.642, -7.636], [-1.839, 2.793, -7.697], [-1.957, 6.758, -5.726], [1.962, 6.827, -5.794], [-3.865, 5.38, -5.819], [0.025, 5.508, -5.734], [0.0, 9.519, -3.846], [0.0, 4.08, -3.846], [1.923, 2.72, -3.846], [-1.923, 2.72, -3.846], [-1.923, 6.8, -1.923], [1.923, 6.8, -1.923], [-3.846, 5.44, -1.923], [0.0, 5.44, -1.923], [0.0, 9.519, 0.0], [0.0, 4.08, 0.0], [-1.923, 8.159, 0.0], [-1.923, 2.72, 0.0], [-1.923, 6.8, 1.923], [1.923, 6.8, 1.923], [-3.846, 5.44, 1.923], [0.0, 5.44, 1.923], [0.0, 9.519, 3.846], [0.0, 4.08, 3.846], [-1.923, 8.159, 3.846], [-1.923, 2.72, 3.846], [-1.941, 6.821, 5.83], [1.94, 6.75, 5.696], [-3.833, 5.416, 5.805], [-0.02, 5.469, 5.743], [-1.901, 2.679, 7.553], [-0.035, 4.111, 7.635], [0.014, 9.444, 7.719], [-1.984, 8.191, 7.79], [1.854, 6.779, 9.446], [0.117, 5.164, 9.741], [0.415, 9.945, 9.997], [-2.2, 7.626, 10.136], [0.308, 7.634, 11.016], [-1.72, 5.562, 11.154], [-0.622, 0.867, 11.234], [0.35, 3.618, 11.545], [2.602, 3.93, 11.885], [-2.369, 3.683, 12.54], [1.274, 6.086, 12.87], [-2.588, 6.998, 12.933], [-0.451, 7.828, 13.659], [3.458, 5.153, 13.729], [-0.75, 5.159, 13.717], [-0.822, 2.357, 13.739], [1.312, 3.774, 15.054], [1.309, 6.422, 15.26], [-2.494, 6.542, 15.274], [-2.528, 3.766, 15.399], [-0.592, 2.399, 16.608], [-0.602, 7.839, 16.62], [-0.587, 5.122, 16.622], [3.242, 5.129, 16.616], [1.33, 6.488, 18.037], [-2.528, 6.488, 18.042], [-2.525, 3.766, 18.068], [1.326, 3.764, 17.968], [3.233, 5.121, 19.432], [-0.588, 5.12, 19.41], [-0.587, 2.408, 19.426], [-0.612, 7.842, 19.416], [1.33, 3.766, 20.831], [-2.532, 3.763, 20.848], [1.325, 6.499, 20.794], [-2.528, 6.464, 20.791]]}, "structure_relaxed_in_r2scan": {"lattice_angstrom": [[3.846, 5.44, 0.0], [-3.846, 5.44, 0.0], [0.911, -2.493, 38.213]], "species": ["Rh", "Rh", "Rh", "Rh", "Sc", "Sc", "Rh", "Rh", "Si", "Si", "Si", "Si", "Rh", "Si", "Rh", "Rh", "Sc", "Rh", "Si", "Si", "Si", "Si", "Si", "Si", "Si", "Si", "Si", "Si", "Si", "Si", "Si", "Si", "Si", "Si", "Si", "Si", "Si", "Si", "Si", "Si", "Si", "Si", "Si", "Si", "Si", "Si", "Si", "Si", "Si", "Si", "Si", "Si", "Si", "Si", "Si", "Si", "Si", "Si", "Si", "Si", "Si", "Si", "Rh", "Rh", "Rh", "Rh", "Si", "Si", "Si", "Si", "Rh", "Rh", "Rh", "Rh", "Sc", "Rh", "Rh", "Sc", "Rh", "Rh", "Rh", "Rh", "Sc", "Sc", "Rh", "Rh", "Rh", "Rh", "Rh", "Rh", "Sc", "Sc", "Rh", "Rh"], "cartesian_positions_angstrom": [[-1.499, 7.601, -16.023], [2.328, 4.883, -15.972], [-1.488, 4.905, -15.94], [-1.517, 2.142, -15.959], [0.466, 8.931, -14.829], [0.375, 3.549, -14.804], [0.391, 0.806, -14.424], [0.444, 6.305, -14.079], [-1.595, 7.48, -13.639], [2.33, 4.922, -13.526], [-1.578, 5.022, -13.46], [-1.352, 1.952, -13.363], [0.247, 10.271, -12.027], [0.388, 8.0, -11.856], [-1.221, 3.478, -11.582], [-1.103, 6.297, -11.446], [1.405, 3.32, -11.424], [1.747, 6.105, -11.182], [-0.038, 5.05, -9.849], [3.575, 5.102, -9.785], [-0.874, 2.088, -9.753], [-2.414, 6.749, -9.526], [-0.056, 9.389, -7.76], [0.04, 4.202, -7.621], [1.846, 2.638, -7.618], [-1.823, 2.782, -7.694], [-1.959, 6.757, -5.715], [1.972, 6.827, -5.782], [-3.863, 5.37, -5.817], [0.029, 5.519, -5.72], [0.0, 9.519, -3.846], [0.0, 4.08, -3.846], [1.923, 2.72, -3.846], [-1.923, 2.72, -3.846], [-1.923, 6.8, -1.923], [1.923, 6.8, -1.923], [-3.846, 5.44, -1.923], [0.0, 5.44, -1.923], [0.0, 9.519, 0.0], [0.0, 4.08, 0.0], [-1.923, 8.159, 0.0], [-1.923, 2.72, 0.0], [-1.923, 6.8, 1.923], [1.923, 6.8, 1.923], [-3.846, 5.44, 1.923], [0.0, 5.44, 1.923], [0.0, 9.519, 3.846], [0.0, 4.08, 3.846], [-1.923, 8.159, 3.846], [-1.923, 2.72, 3.846], [-1.936, 6.824, 5.822], [1.953, 6.75, 5.691], [-3.822, 5.414, 5.793], [-0.01, 5.476, 5.741], [-1.879, 2.703, 7.527], [-0.004, 4.119, 7.627], [0.03, 9.461, 7.717], [-1.96, 8.181, 7.784], [1.865, 6.844, 9.444], [0.135, 5.16, 9.762], [0.407, 9.966, 9.998], [-2.257, 7.595, 10.116], [0.307, 7.652, 10.978], [-1.709, 5.565, 11.155], [-0.621, 0.89, 11.222], [0.363, 3.626, 11.529], [2.603, 3.946, 11.86], [-2.398, 3.658, 12.562], [1.254, 6.08, 12.883], [-2.609, 6.988, 12.946], [-0.451, 7.826, 13.635], [3.464, 5.156, 13.705], [-0.802, 5.127, 13.704], [-0.84, 2.354, 13.747], [1.304, 3.77, 15.022], [1.309, 6.403, 15.266], [-2.488, 6.541, 15.286], [-2.546, 3.754, 15.423], [-0.588, 2.396, 16.596], [-0.621, 7.845, 16.624], [-0.587, 5.118, 16.616], [3.232, 5.124, 16.616], [1.333, 6.488, 18.048], [-2.535, 6.489, 18.051], [-2.526, 3.76, 18.07], [1.318, 3.757, 17.924], [3.255, 5.117, 19.412], [-0.607, 5.118, 19.37], [-0.591, 2.428, 19.414], [-0.608, 7.854, 19.396], [1.332, 3.767, 20.814], [-2.528, 3.757, 20.861], [1.326, 6.504, 20.787], [-2.526, 6.46, 20.781]]}}, {"contact_face": "(110)", "contact_strains_percent": [-1.3, -1.3], "area_angstrom2": 62.8, "formula": "Rh44Sc12Si78", "electron_barrier_eV": 0.59, "hole_barrier_eV": 0.53, "interface_energy_J_per_m2": -1.77, "rough_electron_barriers_at_the_semiconductors_upper_and_lower_faces_from_the_field_in_its_middle_eV": [0.49, 0.68], "depth_of_the_deepest_atom_whose_bonding_differs_from_the_bulks_angstrom": 4.0, "k_mesh": [4, 4, 1], "largest_force_eV_per_angstrom": 0.103, "relaxation_settled": true, "thickest_mixed_layer_angstrom": 4.6, "contact_atoms": 56, "contact_atoms_over_3.6_angstrom_from_the_semiconductors": 17, "structure_from_the_learned_potential": {"lattice_angstrom": [[3.846, 5.44, 0.0], [-7.693, 5.44, 0.0], [-3.158, 0.433, 36.312]], "species": ["Rh", "Rh", "Rh", "Rh", "Rh", "Rh", "Si", "Sc", "Sc", "Sc", "Rh", "Rh", "Si", "Si", "Rh", "Si", "Si", "Rh", "Rh", "Si", "Rh", "Rh", "Si", "Rh", "Si", "Rh", "Si", "Si", "Si", "Rh", "Si", "Si", "Si", "Si", "Si", "Si", "Si", "Si", "Si", "Si", "Si", "Si", "Si", "Si", "Si", "Si", "Si", "Si", "Si", "Si", "Si", "Si", "Si", "Si", "Si", "Si", "Si", "Si", "Si", "Si", "Si", "Si", "Si", "Si", "Si", "Si", "Si", "Si", "Si", "Si", "Si", "Si", "Si", "Si", "Si", "Si", "Si", "Si", "Si", "Si", "Si", "Si", "Si", "Si", "Si", "Si", "Si", "Rh", "Si", "Si", "Si", "Si", "Rh", "Rh", "Si", "Rh", "Si", "Rh", "Si", "Rh", "Rh", "Si", "Si", "Rh", "Si", "Rh", "Rh", "Sc", "Sc", "Sc", "Rh", "Rh", "Rh", "Rh", "Rh", "Rh", "Sc", "Sc", "Sc", "Rh", "Rh", "Rh", "Rh", "Rh", "Rh", "Rh", "Rh", "Rh", "Sc", "Sc", "Sc", "Rh", "Rh", "Rh"], "cartesian_positions_angstrom": [[-3.859, 10.294, -15.274], [-5.18, 5.776, -15.253], [-1.363, 3.123, -15.34], [-2.607, 6.528, -15.255], [-0.079, 7.453, -15.245], [1.188, 4.027, -15.161], [-0.702, 5.238, -14.203], [1.913, 6.244, -14.078], [-3.306, 4.251, -13.89], [-4.53, 8.061, -13.862], [-1.985, 8.89, -13.733], [0.505, 1.854, -13.622], [-2.21, 6.713, -12.931], [-5.602, 5.668, -12.888], [-3.909, 10.368, -12.468], [0.933, 3.954, -12.608], [-1.321, 2.502, -12.118], [-0.003, 7.448, -12.339], [-1.15, 4.873, -11.742], [-2.823, 8.58, -11.34], [-3.875, 6.165, -11.354], [1.73, 5.778, -11.08], [-3.334, 3.88, -11.043], [-5.253, 8.567, -10.984], [3.744, 5.211, -9.972], [-1.537, 7.05, -9.895], [-5.88, 6.698, -9.743], [0.868, 7.417, -9.659], [-0.075, 5.146, -9.661], [-5.322, 4.352, -9.547], [-3.35, 5.833, -9.075], [-5.716, 8.068, -7.793], [-3.836, 9.538, -7.826], [-1.917, 8.096, -7.815], [-2.002, 2.735, -7.646], [0.024, 3.944, -7.689], [-3.828, 4.174, -7.486], [-1.885, 6.831, -5.787], [-5.783, 6.828, -5.781], [-1.931, 1.315, -5.778], [-3.849, 5.544, -5.65], [0.015, -0.023, -5.83], [-0.007, 5.393, -5.801], [-3.846, 4.08, -3.846], [-3.846, 9.519, -3.846], [0.0, 4.08, -3.846], [-1.923, 8.159, -3.846], [1.923, 2.72, -3.846], [-1.923, 2.72, -3.846], [-1.923, 6.8, -1.923], [-5.77, 6.8, -1.923], [-1.923, 1.36, -1.923], [-3.846, 5.44, -1.923], [0.0, 0.0, -1.923], [0.0, 5.44, -1.923], [-3.846, 4.08, 0.0], [-3.846, 9.519, 0.0], [0.0, 4.08, 0.0], [-1.923, 8.159, 0.0], [1.923, 2.72, 0.0], [-1.923, 2.72, 0.0], [-1.923, 6.8, 1.923], [-5.77, 6.8, 1.923], [-1.923, 1.36, 1.923], [-3.846, 5.44, 1.923], [0.0, 0.0, 1.923], [0.0, 5.44, 1.923], [-3.846, 4.08, 3.846], [-3.846, 9.519, 3.846], [0.0, 4.08, 3.846], [-1.923, 8.159, 3.846], [1.923, 2.72, 3.846], [-1.923, 2.72, 3.846], [-1.922, 6.808, 5.834], [-5.788, 6.764, 5.695], [-1.922, 1.328, 5.712], [-3.855, 5.459, 5.78], [-0.0, -0.036, 5.798], [-0.008, 5.424, 5.821], [-1.949, 2.78, 7.524], [-5.764, 8.12, 7.558], [-3.813, 9.416, 7.688], [-3.838, 4.112, 7.699], [0.028, 4.052, 7.773], [-1.836, 8.102, 7.867], [1.535, 6.668, 9.18], [-5.693, 6.717, 9.405], [-2.768, 9.741, 9.804], [-0.297, 0.722, 10.063], [-3.886, 5.012, 9.923], [-0.018, 4.607, 10.099], [-1.746, 7.46, 10.252], [0.364, 6.806, 11.139], [-4.032, 7.262, 11.163], [-4.859, 9.431, 11.165], [0.899, 2.544, 11.215], [-1.647, 2.907, 11.393], [-2.017, 5.226, 11.334], [-5.882, 5.737, 11.822], [-4.626, 3.761, 11.849], [-0.966, 0.608, 12.377], [0.638, 5.33, 12.882], [-2.655, 8.103, 12.921], [-0.533, 3.506, 13.458], [0.707, 1.645, 13.748], [-1.234, 6.504, 13.796], [-6.428, 4.811, 13.895], [-3.804, 5.693, 13.932], [2.568, 3.756, 14.106], [-2.788, 2.322, 14.079], [-0.725, 0.762, 15.384], [-3.188, 7.932, 15.353], [0.649, 5.261, 15.356], [-4.58, 3.519, 15.399], [-1.962, 4.414, 15.504], [-5.677, 7.064, 15.577], [-6.473, 4.822, 16.823], [-0.013, 3.015, 16.761], [-1.267, 6.64, 16.778], [-3.837, 5.701, 16.806], [2.554, 3.919, 16.83], [-2.583, 2.102, 16.814], [-3.231, 7.996, 18.208], [-0.671, 0.775, 18.213], [-1.901, 4.34, 18.231], [-4.52, 3.442, 18.188], [-5.823, 7.112, 18.26], [0.643, 5.272, 18.224], [2.55, 3.902, 19.66], [-2.571, 2.134, 19.68], [-3.857, 5.719, 19.418], [-6.47, 4.798, 19.611], [-0.012, 3.026, 19.665], [-1.273, 6.636, 19.558]]}, "structure_relaxed_in_r2scan": {"lattice_angstrom": [[3.846, 5.44, 0.0], [-7.693, 5.44, 0.0], [-3.163, 0.425, 36.276]], "species": ["Rh", "Rh", "Rh", "Rh", "Rh", "Rh", "Si", "Sc", "Sc", "Sc", "Rh", "Rh", "Si", "Si", "Rh", "Si", "Si", "Rh", "Rh", "Si", "Rh", "Rh", "Si", "Rh", "Si", "Rh", "Si", "Si", "Si", "Rh", "Si", "Si", "Si", "Si", "Si", "Si", "Si", "Si", "Si", "Si", "Si", "Si", "Si", "Si", "Si", "Si", "Si", "Si", "Si", "Si", "Si", "Si", "Si", "Si", "Si", "Si", "Si", "Si", "Si", "Si", "Si", "Si", "Si", "Si", "Si", "Si", "Si", "Si", "Si", "Si", "Si", "Si", "Si", "Si", "Si", "Si", "Si", "Si", "Si", "Si", "Si", "Si", "Si", "Si", "Si", "Si", "Si", "Rh", "Si", "Si", "Si", "Si", "Rh", "Rh", "Si", "Rh", "Si", "Rh", "Si", "Rh", "Rh", "Si", "Si", "Rh", "Si", "Rh", "Rh", "Sc", "Sc", "Sc", "Rh", "Rh", "Rh", "Rh", "Rh", "Rh", "Sc", "Sc", "Sc", "Rh", "Rh", "Rh", "Rh", "Rh", "Rh", "Rh", "Rh", "Rh", "Sc", "Sc", "Sc", "Rh", "Rh", "Rh"], "cartesian_positions_angstrom": [[-3.838, 10.308, -15.239], [-5.162, 5.783, -15.256], [-1.375, 3.13, -15.322], [-2.582, 6.535, -15.239], [-0.055, 7.461, -15.244], [1.196, 4.032, -15.165], [-0.692, 5.225, -14.197], [1.931, 6.256, -14.067], [-3.283, 4.269, -13.888], [-4.508, 8.064, -13.869], [-1.943, 8.888, -13.727], [0.523, 1.872, -13.594], [-2.164, 6.745, -12.901], [-5.614, 5.668, -12.91], [-3.924, 10.349, -12.49], [0.946, 3.991, -12.633], [-1.282, 2.527, -12.105], [0.053, 7.46, -12.291], [-1.156, 4.894, -11.72], [-2.88, 8.588, -11.331], [-3.876, 6.181, -11.376], [1.739, 5.764, -11.055], [-3.36, 3.919, -11.034], [-5.308, 8.532, -11.013], [3.718, 5.172, -9.918], [-1.578, 7.017, -9.882], [-5.884, 6.659, -9.754], [0.842, 7.4, -9.665], [-0.082, 5.154, -9.642], [-5.295, 4.311, -9.603], [-3.503, 5.958, -9.012], [-5.687, 8.01, -7.775], [-3.857, 9.509, -7.781], [-1.905, 8.113, -7.792], [-2.01, 2.75, -7.657], [0.038, 3.917, -7.698], [-3.846, 4.167, -7.502], [-1.894, 6.829, -5.787], [-5.789, 6.804, -5.755], [-1.94, 1.32, -5.782], [-3.848, 5.533, -5.656], [-0.004, -0.028, -5.82], [-0.01, 5.388, -5.808], [-3.846, 4.08, -3.846], [-3.846, 9.519, -3.846], [0.0, 4.08, -3.846], [-1.923, 8.159, -3.846], [1.923, 2.72, -3.846], [-1.923, 2.72, -3.846], [-1.923, 6.8, -1.923], [-5.77, 6.8, -1.923], [-1.923, 1.36, -1.923], [-3.846, 5.44, -1.923], [0.0, 0.0, -1.923], [0.0, 5.44, -1.923], [-3.846, 4.08, 0.0], [-3.846, 9.519, 0.0], [0.0, 4.08, 0.0], [-1.923, 8.159, 0.0], [1.923, 2.72, 0.0], [-1.923, 2.72, 0.0], [-1.923, 6.8, 1.923], [-5.77, 6.8, 1.923], [-1.923, 1.36, 1.923], [-3.846, 5.44, 1.923], [0.0, 0.0, 1.923], [0.0, 5.44, 1.923], [-3.846, 4.08, 3.846], [-3.846, 9.519, 3.846], [0.0, 4.08, 3.846], [-1.923, 8.159, 3.846], [1.923, 2.72, 3.846], [-1.923, 2.72, 3.846], [-1.925, 6.804, 5.833], [-5.775, 6.769, 5.694], [-1.946, 1.312, 5.704], [-3.85, 5.449, 5.787], [-0.0, -0.015, 5.794], [-0.027, 5.4, 5.816], [-1.98, 2.73, 7.535], [-5.764, 8.132, 7.562], [-3.806, 9.436, 7.675], [-3.842, 4.11, 7.72], [-0.007, 4.015, 7.758], [-1.839, 8.1, 7.864], [1.507, 6.526, 9.153], [-5.664, 6.692, 9.388], [-2.766, 9.732, 9.778], [-0.283, 0.735, 10.014], [-3.862, 5.027, 9.945], [0.022, 4.64, 10.064], [-1.745, 7.467, 10.284], [0.395, 6.871, 11.144], [-4.032, 7.252, 11.143], [-4.869, 9.424, 11.129], [0.875, 2.557, 11.167], [-1.655, 2.951, 11.457], [-1.975, 5.253, 11.322], [-5.935, 5.727, 11.81], [-4.614, 3.8, 11.86], [-0.944, 0.615, 12.342], [0.635, 5.371, 12.877], [-2.66, 8.138, 12.89], [-0.503, 3.537, 13.455], [0.722, 1.662, 13.733], [-1.22, 6.584, 13.771], [-6.443, 4.814, 13.906], [-3.8, 5.688, 13.933], [2.547, 3.786, 14.11], [-2.726, 2.304, 14.151], [-0.691, 0.754, 15.392], [-3.189, 7.939, 15.329], [0.654, 5.269, 15.358], [-4.583, 3.522, 15.36], [-1.95, 4.432, 15.474], [-5.672, 7.048, 15.568], [-6.473, 4.799, 16.83], [-0.005, 3.03, 16.758], [-1.272, 6.65, 16.759], [-3.848, 5.697, 16.784], [2.554, 3.913, 16.823], [-2.575, 2.125, 16.817], [-3.226, 7.993, 18.217], [-0.679, 0.777, 18.18], [-1.891, 4.358, 18.2], [-4.521, 3.437, 18.164], [-5.826, 7.094, 18.242], [0.648, 5.29, 18.225], [2.559, 3.897, 19.646], [-2.574, 2.154, 19.675], [-3.846, 5.71, 19.377], [-6.474, 4.816, 19.595], [-0.004, 3.037, 19.654], [-1.254, 6.622, 19.552]]}}], "notes_on_the_results": {"notes": ["in all of its cells the two crystals have mixed, so the interface isn't abrupt: the barrier there is that of the mixed layer found, and not of the contact's own crystal and face, and the interface energy includes the heat of that reaction, as far as this thin cell and short search let it go", "the search could add or remove atoms at the chemical potentials given, as if from a reservoir, and the interface energy includes what that gained; had the two crystals been their only source, with pure elements left over, the same cells would give −1.33 J/m², or less if those elements reacted in turn"]}, "run_times": ["structure search with the learned potential PET-MAD, 3 runs (94 to 134 atoms): 499 to 694 s each on 16 vCPUs (AMD EPYC, Intel Xeon).", "r²SCAN relaxation in our DFT code, 2 runs (94 to 134 atoms): 52 to 89 s each on 16 vCPUs (AMD EPYC).", "r²SCAN single point in our DFT code (94 atoms): 191 s on 16 vCPUs (AMD EPYC).", "r²SCAN single point in our DFT code (134 atoms): 149 s on 16 vCPUs (AMD EPYC)."]}